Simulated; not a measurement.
{"formula": "AgCu2InF8", "space_group": "I-4", "property": "surface energy and band edges", "of": {"face": "(1 0 1)", "terminations": ["half a plane of F, with F at 0.48 Å and Cu at 1.05 Å beneath it as cut", "half a plane of F, with AgF at 0.14 Å beneath it as cut"]}, "method": {"name": "r²SCAN on a slab", "program": "dft"}, "notes": ["The cut leaves half of one plane on each side, and a face that ends in a whole plane can have very different values.", "The cut breaks 11.2 Ag–F (2.39 to 2.57 Å), 4.8 Cu–F (1.90 Å) and 4.8 In–F (2.14 to 2.26 Å) bonds per nm², for the two new faces together.", "The slab's two sides differ, so its energy and stress are their means, and any pair of numbers is in the order of the terminations.", "The slab is bare and stoichiometric. A learned potential (PET-OMat) chose its cut and starting positions, from which r²SCAN relaxed it, with its middle held.", "The remaining notes are on the crystal's structure and ground state.", "r²SCAN can choose the wrong magnetic order, or give one to a crystal that really has none."], "caution": "Some of these results are doubtful; see the notes after them.", "values": {"mean_surface_energy_J_per_m2": null, "ionisation_energy_eV": null, "electron_affinity_eV": null}, "structure": {"cell": {"a": 5.406, "c": 10.274}, "sites": [["Ag", "2a", 0, 0, 0], ["Cu", "2b", 0, 0, 0.5], ["Cu", "2c", 0, 0.5, 0.25], ["In", "2d", 0, 0.5, 0.75], ["F", "8g", 0.1277, 0.3004, 0.5689], ["F", "8g", 0.1917, 0.7744, 0.1952]], "relaxed_in": "r²SCAN", "starting_structure": "a calculated one from the Alexandria database", "slab": {"atoms": 120, "thickness_A": 23.9, "surface_cell": {"a": 5.41, "b": 11.61, "gamma": 90.0}}}, "ground_state": {"method": "r²SCAN", "program": "dft", "energy_above_hull_meV_per_atom": 87, "magnetic_order": "ferromagnetic", "kind_of_order_is_decided_in_this_method": false}, "notes_on_the_results": {"notes": ["More than 3.5 Å below the face, neighbouring atoms move 1.8 Å against each other as the slab relaxes, so it may no longer be a piece of this crystal. So its figures are unreliable, and none is given as a value.", "The remaining notes are on the crystal's structure and ground state.", "The magnetic order is undecided, since the lowest states are too close to rank with confidence.", "Without a U, the gap in r²SCAN of a compound with moments on an open d shell can be several times too narrow."], "on_the_method": {"known_error": "None applies, since it gives no value."}}, "run_times": {"this_property": ["The learned potential PET-OMat, first guess at the structure, which DFT may not use (12 atoms): 8 s on 4 vCPUs (AMD EPYC).", "The learned potential PET-OMat, screening and relaxations of candidate slabs, 4 runs (at most 96 atoms): from 1.7 min (1 face) to 8.4 min (12 faces) on 16 vCPUs (AMD EPYC), summing to 15 min.", "r²SCAN single point, 31 runs (spin-polarised): from 23 s (12 atoms, 216 k-points) to 31 min (120 atoms, 50 k-points, cell with vacuum) on 16 vCPUs, summing to 4.3 h.", "r²SCAN single point, 3 runs (12 atoms, spin-polarised): from 69 s (220 k-points) to 74 s (252 k-points) on 4 vCPUs (Intel Xeon), summing to 3.5 min.", "r²SCAN single point (144 atoms, 40 k-points, spin-polarised, cell with vacuum): 22 min on 32 vCPUs (Intel Xeon).", "r²SCAN relaxation in a fixed cell, 12 runs (spin-polarised, cell with vacuum): from 99 s (48 atoms, 12 k-points, 7 steps) to 29 min (108 atoms, 21 k-points, 14 steps) on 16 vCPUs, summing to 1.7 h.", "r²SCAN relaxation in a fixed cell (120 atoms, 28 k-points, spin-polarised, cell with vacuum, 14 steps): 47 min on 32 vCPUs (Intel Xeon).", "r²SCAN single point with band energies, 3 runs (spin-polarised, cell with vacuum): from 4.9 min (72 atoms, 20 k-points, bands at 20 k-points) to 44 min (120 atoms, 50 k-points, bands at 22 k-points) on 16 vCPUs (Intel Xeon), summing to 69 min.", "r²SCAN single point with band energies, 2 runs (12 atoms, bands at 1 k-point, spin-polarised): 11 s (4×4×4 k-mesh) and 18 s (128 k-points) on 4 vCPUs (Intel Xeon).", "HSE06 single point with band energies (12 atoms, 4×4×4 k-mesh, bands at 3 k-points, spin-polarised): 54 s on 16 vCPUs (AMD EPYC).", "Together these used 156 vCPU-hours.", "These runs were for 7 cuts of its faces together."]}}